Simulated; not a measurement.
{"formula": "K3NaTc2O8", "space_group": "C2/m", "property": "Bader charges", "method": {"name": "r²SCAN, with Bader's analysis of the density", "program": "our DFT code", "known_error": "In our tests on over 100 crystals, our DFT code's and VASP's mean charges of an element differed by 0.01 e in the median, and by about 0.3 e at most, in perchlorates, where our DFT code's match a calculation with all the electrons."}, "notes": ["A Bader charge is not an oxidation state: in a salt it's usually smaller, and in an alloy it also counts how the atoms share the space.", "Our own script averages the atoms' charges, and gives any maximum of the density on a bond between two like atoms of a non-metal or metalloid to those atoms.", "The remaining notes are on the crystal's structure and ground state.", "r²SCAN can choose the wrong magnetic order, or give one to a crystal that really has none."], "caution": "The crystal's structure or ground state is in some doubt; see the notes after the results.", "structure": {"cell": {"a": 10.298, "b": 5.955, "c": 7.616, "beta": 90.1}, "sites": [["K", "2a", 0, 0, 0], ["K", "4i", 0.3331, 0, 0.3519], ["Na", "2c", 0, 0, 0.5], ["Tc", "4i", 0.3341, 0, 0.7902], ["O", "4i", 0.1753, 0, 0.698], ["O", "4i", 0.319, 0, 0.0184], ["O", "8j", 0.0838, 0.2656, 0.3001]], "relaxed_in": "r²SCAN", "starting_structure": "a calculated one from the Alexandria database"}, "values": {"mean_charges_e": {"K": 0.88, "Na": 0.89, "Tc": 2.34, "O": -1.03}, "mean_basin_volumes_Å3": {"K": 19.5, "Na": 8.1, "Tc": 11.9, "O": 17.9}}, "ground_state": {"method": "r²SCAN", "program": "our DFT code", "energy_above_hull_meV_per_atom": 12, "magnetic_order": "antiferromagnetic", "kind_of_order_is_decided_in_this_method": false}, "notes_on_the_results": {"notes": ["The remaining notes are on the crystal's structure and ground state.", "The crystal's relaxation began in space group P-3m1 with 14 atoms in the primitive cell, and didn't keep that symmetry.", "The magnetic order is undecided, since the lowest states are too close to rank with confidence.", "Without a U, the gap in r²SCAN of a compound with moments on an open d shell can be several times too narrow."]}, "run_times": {"this_property": ["Our DFT code, r²SCAN single point with Bader charges (28 atoms, 98 k-points, spin-polarised): 46 s on 16 vCPUs (Intel Xeon)."]}}